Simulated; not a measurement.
{"formula": "Er2CI2", "space_group": "P-3m1", "property": "effective masses", "method": {"name": "r²SCAN+rVV10 without spin–orbit coupling or phonons, as the bare bands' conductivity masses, averaged over each edge's carriers at 300 K", "program": "Our DFT code and BoltzTraP2 26.3.1", "known_error": "We have no test with 4f electrons in the core, and in our tests against HSE06 with spin–orbit coupling, r²SCAN's mean masses were 8% off for the electrons of 12 semiconductors and 13% off for the holes of nine, which were mostly too light."}, "notes": ["A carrier's mass is the harmonic mean over directions.", "The distance to the next band is the least at one k-point, among the states within 0.1 eV of the edge.", "Spin–orbit coupling on its heavy atoms can change the masses markedly.", "Real 4f levels, which are left out, can lie within the gap, and then take the place of a band edge.", "Spin–orbit coupling splits a degenerate valence top, and can make the holes' density-of-states mass lighter.", "The remaining notes are on the crystal's structure and ground state.", "Er is calculated as trivalent, with its 4f electrons held in the core, so their moment and levels are left out. Its PAW file is pslibrary's, regenerated with an added f projector that was set by agreement with VASP.", "With spin–orbit coupling a gap in r²SCAN+rVV10 is usually too narrow, so it needn't be nearer the real one than the gap without.", "The ground state's values with spin–orbit coupling are our DFT code's without it, plus the changes that VASP finds in r²SCAN, since our DFT code can't add it with our PAW files that hold 4f electrons in the core."], "caution": "The crystal's structure or ground state is in some doubt; see the notes after the results.", "values": {"electron_mass_mₑ": 0.48, "electron_masses_by_direction_mₑ": {"in the ab plane": 0.33, "along c": 3.2}, "electron_density_of_states_mass_mₑ": 1.7, "effective_density_of_conduction_states_at_300_K_per_cm3": 5.5e+19, "conduction_bottom_at": "M", "distance_to_the_next_conduction_band_eV": 3.21, "hole_mass_mₑ": 0.71, "hole_masses_by_direction_mₑ": {"in the ab plane": 0.51, "along c": 3.2}, "hole_density_of_states_mass_mₑ": 1.4, "effective_density_of_valence_states_at_300_K_per_cm3": 4e+19, "valence_top_at": "Γ", "distance_to_the_next_valence_band_eV": 0.0}, "structure": {"cell": {"a": 3.807, "c": 10.377}, "sites": [["Er", "2d", "1/3", "2/3", 0.1234], ["C", "1a", 0, 0, 0], ["I", "2d", "1/3", "2/3", 0.671]], "relaxed_in": "r²SCAN+rVV10", "starting_structure": "a calculated one, made by putting other elements into a structure from the Materials Project or the Crystallography Open Database and relaxing it with the learned potential PET-OMat"}, "ground_state": {"method": "r²SCAN+rVV10", "program": "our DFT code", "energy_above_hull_meV_per_atom": 0, "magnetic_order_without_4f_moments": "none"}, "notes_on_the_results": {"notes": ["Two bands meet at the valence top, to within 5 meV.", "The remaining notes are on the crystal's structure and ground state.", "The ground state's band edges weren't searched for again with spin–orbit coupling, so its gap with that may be too wide.", "At its size, the gap in r²SCAN+rVV10 is typically 20 to 40% too narrow, by our tests, and can be under half the real one."]}, "run_times": {"this_property": ["Our DFT code, r²SCAN+rVV10 single point with band energies, 3 runs (5 atoms, 192 k-points): from 11 s (bands at 58 k-points) to 15 s (bands at 200 k-points) on 4 vCPUs (Intel Xeon), summing to 39 s.", "Our DFT code, r²SCAN+rVV10 single point with band energies, 3 runs (5 atoms, 192 k-points): from 5 s to 9 s (both of those: bands at 320 k-points) on 16 vCPUs (Intel Xeon), summing to 21 s.", "BoltzTraP2, band interpolation and Boltzmann transport (5 atoms, 3 bands, 610 irreducible k-points): 44 s on 4 vCPUs (AMD EPYC).", "Together these used 11 vCPU-minutes."]}}